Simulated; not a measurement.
{"subject": "Diffusion of one W adatom on W(110) with Zr in a quarter of its top layer", "series": ["Adatoms on W(110) with Zr in a quarter of its top layer, in which the adatom changes", "W adatoms on W(110), with a solute in a quarter of its top layer, in which the solute changes"], "substrate": "The cell has W₆₀Zr₄ and one adatom, in 10.95 × 10.95 Å at 109°, and is 22.2 Å high. It was cut from the bcc crystal (a = 3.162 Å in r²SCAN+rVV10), with close-packed rows along x, and its lowest 32 atoms are held. The added element's arrangement is a chosen model, p(2×2), and wasn't compared with others, such as mixed, clustered or misfitted ones. The clean slab was relaxed in each semilocal method, also from one random shake, which found nothing lower by over 0.02 eV. No other reconstruction was tried, whatever the real face does.", "method": {"r²SCAN+rVV10": "Plane-wave PAW in the DFT code, with a cutoff of 450 eV (the middle of a smooth one), 3 × 3 k-points centred on Γ, Gaussian smearing of 0.15 eV extrapolated to zero, and a dipole correction. Spin is collinear, with a free moment. Each site and saddle is converged to 0.03 eV/Å on DFT's own forces, and each saddle's DFT curvature along its path is negative or nearly zero, unless a doubt says otherwise. Forces had an SCF tolerance of 1e-6 eV an atom, which is looser than the default. Each energy had the default, and the program's search for lower electronic states.", "PBEsol": "Converged in the same way at its own lattice constant (-0.2%), with a cutoff of 420 eV. Its points began at r²SCAN+rVV10's, and it had no search of its own for other sites or paths.", "RPBE": "Converged in the same way at its own lattice constant (+1.1%), with a cutoff of 420 eV. Its points began at r²SCAN+rVV10's, and it had no search of its own for other sites or paths.", "search": "The learned potential PET-MAD-S v1.6.0 and then PET-OMAD-S v1.0.0, corrected to this case's 19 r²SCAN+rVV10 points, proposed the structures. From 14 unlike places it found 1 site and traced 3 paths between sites, and 2 exchanges with one surface atom, of which DFT followed the lowest if it came within about 0.6 eV of the hops. Every energy here is DFT's, but which sites a saddle joins, and the stability of each point in other directions, rest on that corrected potential. An exchange that DFT didn't follow can still end far below the adatom's lowest site.", "left_out": "The energies have no zero-point or thermal part, and no spin–orbit coupling. The cell is neutral, and the surface has no defects but those named."}, "known_errors": ["No measurement on a strained, capped, alloyed or partly covered metal was compared. Against 87 measured barriers on flat faces, mostly of metals, r²SCAN+rVV10's median error is 26% (0.08 eV), more often too high than too low, which misses our mark of 20%. Between cases that share an adatom or a substrate and differ by over 0.1 eV, it has the right order in 169 of 186 pairs, with a mean error of 47% of the mean difference. The measurements have errors too, and those of different laboratories sometimes differ severalfold. On the 67 that all three have, the median errors are 25% in r²SCAN+rVV10, 26% in PBEsol and 19% in RPBE.", "Against 26 measured adsorption energies of metal atoms, nearly all on metals, r²SCAN+rVV10's median error is 26% (0.53 eV; always guessing the measured median gives 15%), and it binds too strongly in 21. That misses our mark of 10%.", "A harder search from other starts, begun on another potential, was made for 24 random cases of this sort. It changed none of 31 barriers by over 0.03 eV, and 2 more had a value in only one of the searches. Rearranged structures are only met by chance, and it met one over 0.1 eV below the usual search's lowest in 1 of those cases. In one its lowest site was 1.6 eV (20%) higher.", "In 15 random cases on flat metals, two more layers with a finer k-mesh and more vacuum changed barriers by a mean of 0.01 eV (2% of their mean size) and at most 0.03 eV, and adsorption energies by a mean of 0.04 eV (1% or less of their mean size) and at most 0.14 eV. In 1 case the larger cell gave no barrier. In one more the two cells' lowest sites were unlike structures, 2.8 eV apart.", "In 11 random cases on flat metals, a wider cell changed barriers by a mean of 0.01 eV (3% of their mean size) and at most 0.07 eV, and adsorption energies by a mean of 0.04 eV (1% of their mean size) and at most 0.11 eV. In one more the two cells' lowest sites were unlike structures, 1.1 eV apart."], "meanings": "An adsorption energy is from the clean slab and the free atom, and is negative where the atom binds. A barrier for hopping is the highest saddle on the lowest route that was found from the adatom's lowest site to a copy of it, less that site's energy. A structure counts as rearranged, and not as a site, if an atom of the slab has left its place, or if the adatom lies over 2 Å below where it would touch the slab from above (by covalent radii).", "energies_eV": {"barrier for hopping, in the easiest direction": {"r²SCAN+rVV10": 2.528, "PBEsol": 2.451, "RPBE": 2.352}, "adsorption energy": {"r²SCAN+rVV10": -6.898, "PBEsol": -7.643, "RPBE": -6.452}}, "agreement_between_methods": ["The barrier for hopping spans 0.176 eV among these 3 methods, or 7% of their mean size.", "The adsorption energy spans 1.191 eV among these 3 methods, or 17% of their mean size.", "They agree on the sign of each energy that more than one of them gives."], "rates_per_second": {"about": "At 25, 100, 250 and 400 °C, for crossing one copy of that saddle from the site that its barrier counts from, by transition-state theory with no tunnelling or recrossing. Every method takes r²SCAN+rVV10's prefactors, which treat the adatom alone, on a held slab, as a quantum harmonic oscillator. The prefactors haven't been checked against measurements, and an error of 0.1 eV in a barrier changes a rate 49-fold at 25 °C and 5.6-fold at 400 °C.", "hopping, in the easiest direction": {"prefactor": "3.9e12, 3.9e12, 3.8e12, 3.8e12 (from vibrations of 2.6, 3.1 and 5.8 THz at the site, and 2.3 and 5.3 THz across the saddle)", "r²SCAN+rVV10": "7.2e-31, 2.8e-22, 1.7e-12, 4.5e-7", "PBEsol": "1.4e-29, 3.0e-21, 9.4e-12, 1.7e-6", "RPBE": "6.8e-28, 6.6e-20, 8.4e-11, 9.4e-6", "fastest_over_slowest": "9.4e2, 2.4e2, 50, 21"}}, "routes_in_r²SCAN+rVV10": {"barrier for hopping, in the easiest direction": "Routes of this height span the whole plane. On the corrected potential one of them has 2 moves, of 3.3 and 3.4 Å, and advances by (5.5, 0.0) Å."}, "sites_and_saddles_in_r²SCAN+rVV10": {"lowest site": {"place": "a threefold site", "nearest_neighbours_A": "2 W at 2.48, 1 W at 2.53", "height_over_the_clean_slab's_outermost_atom_A": 1.5, "most_displaced_atom_of_the_slab": "W, by 0.11 Å", "adatom's_Bader_charge_e": -0.4, "adatom's_Hirshfeld_moment_muB": 0.0, "change_in_the_work_function_eV": -0.38, "atoms_around_the_adatom_A": "W 0.00 0.00 0.00; W 1.37 0.95 -1.84; W -0.44 -1.61 -1.84; W -1.44 1.02 -1.81; Zr 2.29 -1.62 -1.44; Zr 0.45 3.54 -1.48; Zr -3.19 -1.60 -1.48; W 0.48 -0.34 -4.01"}, "saddle of the hop": {"energy_over_the_lowest_site_eV": 2.528, "place": "0.6 Å from a short bridge", "nearest_neighbours_A": "1 W at 2.29, 1 Zr at 2.67", "height_over_the_clean_slab's_outermost_atom_A": 1.66, "most_displaced_atom_of_the_slab": "W, by 0.12 Å", "adatom's_Bader_charge_e": -0.34, "adatom's_Hirshfeld_moment_muB": 0.3, "cell's_moment_muB": 0.29, "change_in_the_work_function_eV": -0.25, "adatom's_rough_share_of_the_motion_along_the_path": 0.91, "atoms_around_the_adatom_A": "W 0.00 0.00 0.00; W -0.83 0.08 -2.14; Zr 2.06 0.08 -1.71; W 0.16 -2.46 -1.95; W 1.04 2.60 -1.96; W -1.70 2.67 -2.01; Zr -3.53 0.08 -1.62; W -2.59 -2.51 -2.06"}}, "clean_surface": {"work_function_eV": {"r²SCAN+rVV10": 4.57, "PBEsol": 4.48, "RPBE": 4.26}, "top_layer's_d_band_centre_from_the_Fermi_level_eV": {"r²SCAN+rVV10": {"W": 0.19, "Zr": 1.6}}}, "free_atom": {"moment_muB": {"r²SCAN+rVV10": 6.0, "PBEsol": 6.0, "RPBE": 6.0}, "note": "Each is that method's lowest state, while the real atom has 4 unpaired electrons (by ASE's table)."}, "run_times": ["r²SCAN+rVV10 relaxation of a bulk metal in the DFT code (1 atoms): 9 s on 8 vCPUs (AMD EPYC).", "r²SCAN+rVV10 relaxation of a clean slab (64 atoms): 377 s on 16 vCPUs (AMD EPYC).", "search for sites and paths on the learned potential PET-MAD-S v1.6.0 (65 atoms): 375 s on 8 vCPUs (AMD EPYC).", "r²SCAN+rVV10 single points that steer the search in the DFT code, 6 runs (65 atoms): 18 to 24 s each on one H100.", "search for sites and paths on the learned potential PET-OMAD-S v1.0.0, corrected to the DFT points so far, 3 runs (65 atoms): 124 to 248 s each on 8 vCPUs (AMD EPYC, Intel Xeon).", "r²SCAN+rVV10 points that settle a minimum, and its search for lower states, in the DFT code (65 atoms): 45 s on one H100.", "r²SCAN+rVV10 points that settle a saddle, and its search for lower states, in the DFT code (65 atoms): 58 s on one H100.", "r²SCAN+rVV10 single point of a clean slab, with the search for lower states, in the DFT code (64 atoms): 601 s on 16 vCPUs (Intel Xeon).", "r²SCAN+rVV10 states of a free atom in the DFT code (1 atoms): 31 s on 8 vCPUs (AMD EPYC).", "r²SCAN+rVV10 single points for the adatom's vibrations in the DFT code, 2 runs (65 atoms): 21 to 48 s each on one H100.", "PBEsol relaxation of a bulk metal in the DFT code (1 atoms): 8 s on 8 vCPUs (AMD EPYC).", "PBEsol relaxation of a clean slab, 2 runs (64 atoms): 26 to 227 s each on 16 vCPUs (AMD EPYC, Intel Xeon 6975P-C).", "PBEsol single point of a clean slab, with the search for lower states, in the DFT code (64 atoms): 391 s on 16 vCPUs (Intel Xeon).", "PBEsol states of a free atom in the DFT code (1 atoms): 13 s on 8 vCPUs (AMD EPYC).", "PBEsol points that settle a minimum, and its search for lower states, in the DFT code (65 atoms): 33 s on one H100.", "PBEsol points that settle a saddle, and its search for lower states, in the DFT code (65 atoms): 43 s on one H100.", "RPBE relaxation of a bulk metal in the DFT code (1 atoms): 7 s on 8 vCPUs (AMD EPYC).", "RPBE relaxation of a clean slab, 2 runs (64 atoms): 24 to 621 s each on 16 vCPUs (AMD EPYC, Intel Xeon).", "RPBE single point of a clean slab, with the search for lower states, in the DFT code (64 atoms): 670 s on 16 vCPUs (Intel Xeon Platinum 8375C).", "RPBE states of a free atom in the DFT code (1 atoms): 13 s on 8 vCPUs (AMD EPYC).", "RPBE points that settle a minimum, and its search for lower states, in the DFT code (65 atoms): 30 s on one H100.", "RPBE points that settle a saddle, and its search for lower states, in the DFT code (65 atoms): 38 s on one H100."]}